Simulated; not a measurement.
{"property": "formation energy and charge levels of a defect in a 2D semiconductor or insulator", "host": "monolayer WSe₂ (2H)", "formula": "WSe2", "defect": "As on a site of Se beside a vacancy on a site of Se in the same plane of atoms", "symbol": "As_Se–v_Se", "series": ["Atoms on a site of Se, beside a vacancy on a site of Se in the same plane of atoms, in monolayer WSe₂, with what is put in changing", "Monolayers with As on the site of an anion beside a vacancy on the site of an anion in the same plane of atoms, with the host changing"], "method": "Plane-wave PAW DFT in our DFT code, on a free-standing monolayer that repeats only in its plane, with no symmetry and no vibrations. r²SCAN+rVV10 made 60 rough relaxations in a cell of 48 sites at one k-point, from different sites, remade bonds, random moves and net spins, and from the lowest neutral shapes among 120 relaxations in a learned potential. The search had no starts from the learned potential PET-MAD. In 3,051 other cases its starts gave a neutral form over 0.1 eV (4% of a typical gap) below the other first starts' in 1.0%, and such a form of another defect in 2.4%. That test covered only neutral states. r²SCAN+rVV10 relaxed the lowest few at each charge in the main cell of 108 sites at Γ, and HSE06, which has no dispersion here, relaxed the lowest few of those, and each charge's shape at the next. r²SCAN+rVV10 also tried HSE06's lowest. rev-vdW-DF2 relaxed only r²SCAN+rVV10's lowest, or failing that HSE06's. Each of these three functionals has its own lattice, which is held. Forces were brought under 0.025 eV/Å. The charges from −2 to +2 were tried. The screened hybrid is a single point on HSE06's structure. It is r²SCAN with a share of exact exchange that follows the sheet's calculated screening, from 6% at short range to 100% at long range. Spin–orbit coupling is only in the values that name it, which are single points with any moment along the normal. Each listed charge's lowest state in the main cell was tested by our DFT code's search for lower electronic states. A charged cell is corrected to a lone defect by our own form of the dielectric-slab correction (after Komsa and others, Phys. Rev. X 4, 031044), with r²SCAN+rVV10's static polarisabilities and the far atoms' potentials.", "lab_check_and_known_error": "This kind missed its lab check for levels, sites and ionisation energies, and passed it for the type of doping. The levels were measured by tunnelling in Mo and W dichalcogenides on substrates, while these sheets are free, and are themselves uncertain by 0.1 to 0.35 eV. With spin–orbit shifts added, HSE06's one-electron levels missed 21 measured depths by 0.30 eV on average (14% of the gap, against a mark of 10%), mostly by being shallower, and ordered 87% of clearly different pairs rightly. Its charge transition levels missed 12 by 0.29 eV (15%), the screened hybrid's by 0.27 (14%), and both ordered only 55% rightly. HSE06 had the measured type of doping in 24 of 26 cases, and the site, shape or spin in 10 of 14, some of them measured on thicker crystals, and two hosts' ionisation energies missed by 3% on average. Before doubtful measurements were set aside those were 25 of 29, 10 of 15 and, for three hosts, 6%. No formation energy was checked against a measurement. In r²SCAN+rVV10, and mostly in Mo and W dichalcogenides, a cell about twice as large moved formation energies and levels by 0.02 eV on average (under 1% of the mean energy or gap), though a shallow carrier's can move by 0.2. In that functional VASP repeated 49 formation energies to 0.02 eV on average (0.7% of their mean size), and 99 levels to under 0.01 eV (0.3% of the gap). In 59 cases from across this kind, a search with three times the starts found an HSE06 state that was over 0.1 eV lower (4% of a typical gap) at 10 of 195 charges, by up to 0.85 eV, though at none in a Mo or W dichalcogenide.", "definitions": "A defect counts as named while its guests stay near their sites and no other atom leaves its own by most of a bond. Other defects of the same atoms, such as swaps, weren't searched in full. Charge transition levels are thermodynamic, between the lowest shapes and spins found at each charge, and include the weakly screened energy of charging a sheet in vacuum. Of the band gaps, only the screened hybrid's and G₀W₀'s have that energy too, so a level just beyond another method's edge (a negative depth) can be inside a free sheet's gap. The screened hybrid's depths can be a few tenths of an eV too large, as its gap is mostly wider than G₀W₀'s and lacks spin–orbit coupling. A substrate or a dielectric would narrow the gap, and make donors and acceptors shallower. A carrier spreads over the cell if its mean weight on the outer half of the atoms is over 60% of that on all. A charge that is only such a carrier isn't counted, and a method that doesn't hold a charge has no value for its levels. A defect that is positive at mid-gap acts as a donor, and one that is negative as an acceptor, while a neutral one may still be a deep trap. There two charges are given where a level lies within 0.1 eV, and a neutral defect's spread carrier counts as given up. The screening length is 2π times the in-plane polarisability. One-electron levels are Kohn–Sham eigenvalues above that method's valence band, aligned by the far atoms with no charge correction. They're among the ten bands on either side of the last filled one, less those that spread over the cell. Without spin or spin–orbit coupling each holds two electrons. HSE06's solid reservoirs have r²SCAN+rVV10's cells, which are scaled to its own minimum unless they hold layers, chains or molecules. In a limit that is rich in one of the host's elements, the monolayer sets the other's, and no further compound is considered. A method in which the monolayer is unstable against its elements has no such limits. Heights count from the bent sheet, and nearest atoms are in Å from the defect's middle, with z along the normal. Moments are Hirshfeld's. A small v is a vacancy.", "notes": ["At the charge +2, r²SCAN+rVV10 didn't hold a further hole at the defect.", "In HSE06 the level to the charge -2 lies well inside the conduction band, and isn't listed.", "In the screened hybrid the charge +1 is stable over less than 0.15 eV, which is within the method's error."], "host_values": {"lattice_constants_Å": {"HSE06": [3.287], "r²SCAN+rVV10": [3.299], "rev-vdW-DF2": [3.304]}, "bonds_in_HSE06_Å": {"W–Se": [2.52]}, "band_gap_eV": {"HSE06": 2.08, "screened hybrid": 2.58, "r²SCAN+rVV10": 1.7, "rev-vdW-DF2": 1.6, "r²SCAN+rVV10 with spin–orbit coupling": 1.41, "G₀W₀ from r²SCAN, on HSE06's structure": 2.35}, "valence_band_from_the_vacuum_eV": {"HSE06": -5.47, "screened hybrid": -5.77, "r²SCAN+rVV10": -5.34, "rev-vdW-DF2": -5.31, "r²SCAN+rVV10 with spin–orbit coupling": -5.09}, "static_screening_length_in_r²SCAN+rVV10_Å": 44.1, "formation_energy_eV_per_formula_unit": {"HSE06": -1.94, "r²SCAN+rVV10": -1.62, "rev-vdW-DF2": -1.48}}, "formation_energy_when_neutral_eV": {"from solid As (R-3m) and solid Se (P3_121)": {"HSE06": 4.65, "r²SCAN+rVV10": 4.56, "rev-vdW-DF2": 4.24}, "on the two limits": "They are lower bounds, since a guest's own compounds with the host's elements may form first, which can raise them by several eV.", "W-rich, with As from solid As (R-3m)": {"HSE06": 2.71, "r²SCAN+rVV10": 2.93, "rev-vdW-DF2": 2.76}, "Se-rich, with As from solid As (R-3m)": {"HSE06": 4.65, "r²SCAN+rVV10": 4.56, "rev-vdW-DF2": 4.24}}, "energy_to_part_it_into_its_two_neutral_defects_eV": {"HSE06": 0.1, "r²SCAN+rVV10": 0.08, "rev-vdW-DF2": 0.06}, "charge_with_the_Fermi_level_at_mid_gap": {"HSE06": "-1", "screened hybrid": "-1", "r²SCAN+rVV10": "-1", "rev-vdW-DF2": "-1"}, "charges_stable_within_the_gap": {"HSE06": [0, -1], "screened hybrid": [1, 0, -1]}, "charge_transition_levels": [{"transition": "(+1/0)", "caution": "Some of these results are doubtful; see the notes after them.", "from_the_vacuum_eV": {"HSE06": -5.72, "screened hybrid": -5.71, "r²SCAN+rVV10": -5.62, "rev-vdW-DF2": -5.58}, "above_the_valence_band_eV": {"HSE06": -0.25, "screened hybrid": 0.06, "r²SCAN+rVV10": -0.27, "rev-vdW-DF2": -0.27}, "below_the_conduction_band_eV": {"HSE06": 2.32, "screened hybrid": 2.52, "r²SCAN+rVV10": 1.97, "rev-vdW-DF2": 1.87}, "notes_on_the_results": {"caution": ["The defect overlaps its images, so this value depends on the cell's size. In r²SCAN+rVV10 it moves by -0.15 eV from Γ to the zone's boundary."]}}, {"transition": "(0/-1)", "caution": "Some of these results are doubtful; see the notes after them.", "from_the_vacuum_eV": {"HSE06": -4.89, "screened hybrid": -4.88, "r²SCAN+rVV10": -4.85, "rev-vdW-DF2": -4.85, "r²SCAN+rVV10 with spin–orbit coupling": -4.72}, "above_the_valence_band_eV": {"HSE06": 0.59, "screened hybrid": 0.88, "r²SCAN+rVV10": 0.5, "rev-vdW-DF2": 0.46, "r²SCAN+rVV10 with spin–orbit coupling": 0.37}, "below_the_conduction_band_eV": {"HSE06": 1.49, "screened hybrid": 1.69, "r²SCAN+rVV10": 1.2, "rev-vdW-DF2": 1.13, "r²SCAN+rVV10 with spin–orbit coupling": 1.04}, "notes_on_the_results": {"caution": ["In r²SCAN+rVV10 with spin–orbit coupling a carrier spreads over the cell, unlike in HSE06."]}}], "agreement_of_the_methods": "HSE06, r²SCAN+rVV10 and rev-vdW-DF2 agree on the sign of the formation energy from the elements, and span 0.41 eV, or 9% of the largest. HSE06, screened hybrid, r²SCAN+rVV10 and rev-vdW-DF2 agree on its charge at mid-gap. From the vacuum, the 4 functionals' (+1/0) levels span 0.14 eV, or 7% of HSE06's gap. From the vacuum, the 4 functionals' (0/-1) levels span 0.04 eV, or 2% of HSE06's gap.", "states": [{"charge": 1, "method": "HSE06", "net_spin_μB": 0, "structure": "One As lies 0.14 Å sideways from a site of Se, with 3 W at 2.52, 2.54 and 2.57 Å. A site of Se is empty, and around it W–W is 2.96, 3.02 and 3.04 Å, against 3.29 Å in the perfect sheet. The two sites are 3.29 Å apart, in one plane of atoms.", "Bader_charges_e": ["As -0.40"], "one_electron_levels_in_the_gap_eV": {"HSE06": ["0.25: empty, 64% on W, 27% on Se, 9% on As", "1.68: empty, 69% on W, 29% on Se", "1.84: empty, 67% on W, 30% on Se"]}, "charge_correction_eV": 0.69, "nearest_atoms": ["As 0.78 -1.37 1.60", "W -0.76 -0.32 -0.11", "W 0.95 -3.36 -0.01", "W 0.73 2.24 -0.17", "W 2.45 -0.52 -0.10", "W -2.31 2.26 -0.17", "Se -2.35 -1.36 1.58", "Se 2.36 1.36 1.56", "Se 0.79 4.10 1.56", "Se -3.94 1.39 1.57", "Se -2.36 4.11 1.56", "Se 4.09 -1.46 1.60", "Se -0.75 -4.28 1.64", "Se 2.52 -4.31 1.68", "Se 0.82 -1.47 -1.73", "Se -0.79 1.38 -1.95"]}, {"charge": 0, "method": "HSE06", "net_spin_μB": 1, "structure": "One As lies 0.15 Å sideways from a site of Se, with 3 W at 2.52 (×2) and 2.57 Å. A site of Se is empty, and around it W–W is 3.00, 3.03 and 3.05 Å, against 3.29 Å in the perfect sheet. The two sites are 3.28 Å apart, in one plane of atoms.", "largest_moments_μB": ["W 0.22", "W 0.22", "As 0.12", "W 0.12"], "Bader_charges_e": ["As -0.42"], "one_electron_levels_in_the_gap_eV": {"HSE06": ["1.73: up, empty, 69% on W, 29% on Se", "1.85: up, empty, 67% on W, 30% on Se", "0.46: down, empty, 62% on W, 26% on Se, 12% on As", "1.76: down, empty, 69% on W, 29% on Se", "1.89: down, empty, 66% on W, 31% on Se"], "r²SCAN+rVV10 with spin–orbit coupling": ["1.13 (×2): empty", "1.35 (×2): empty"]}, "nearest_atoms": ["As 0.78 -1.36 1.60", "W -0.77 -0.35 -0.12", "W 0.90 -3.36 -0.02", "W 2.46 -0.51 -0.10", "W 0.74 2.25 -0.16", "W -2.31 2.26 -0.15", "Se -2.35 -1.37 1.58", "Se 2.36 1.36 1.57", "Se 0.80 4.10 1.56", "Se -3.94 1.38 1.58", "Se -2.36 4.11 1.57", "Se 4.08 -1.46 1.61", "Se -0.76 -4.29 1.64", "Se 2.51 -4.30 1.66", "Se 0.82 -1.47 -1.73", "Se -0.78 1.38 -1.93"]}, {"charge": -1, "method": "HSE06", "net_spin_μB": 0, "structure": "One As lies 0.14 Å sideways from a site of Se, with 3 W at 2.54 (×2) and 2.58 Å. A site of Se is empty, and around it W–W is 3.05 and 3.08 (×2) Å, against 3.29 Å in the perfect sheet. The two sites are 3.28 Å apart, in one plane of atoms.", "Bader_charges_e": ["As -0.45"], "one_electron_levels_in_the_gap_eV": {"HSE06": ["0.11: filled, 68% on W, 26% on Se, 6% on As", "1.91 (×2): empty, 68% on W, 30% on Se"], "r²SCAN+rVV10 with spin–orbit coupling": ["1.17 (×2): empty", "1.37 (×2): empty"]}, "charge_correction_eV": 0.76, "nearest_atoms": ["As 0.78 -1.36 1.61", "W 0.84 -3.34 -0.05", "W -2.31 2.25 -0.14", "W 0.75 2.25 -0.15", "W 2.45 -0.51 -0.09", "W -0.77 -0.42 -0.16", "Se -2.35 -1.38 1.57", "Se 2.37 1.35 1.57", "Se -3.94 1.36 1.58", "Se -2.36 4.10 1.58", "Se 0.80 4.10 1.57", "Se 4.07 -1.45 1.61", "Se 2.47 -4.28 1.63", "Se -0.78 -4.28 1.63", "Se 0.83 -1.48 -1.76", "Se -0.78 1.37 -1.91"]}], "run_times": ["r²SCAN+rVV10 single point in our DFT code (48 atoms): 18 s on 4 vCPUs (AMD EPYC).", "r²SCAN+rVV10 rough relaxations of the search, up to eight in turn, in our DFT code, 14 runs (47 atoms): 38 to 2,498 s each on 4 vCPUs (AMD EPYC 9755).", "relaxations with a learned potential, and not DFT (47 atoms): 2 s on one shared H100.", "r²SCAN+rVV10 single point in our DFT code, 6 runs (107 to 108 atoms): 36 to 146 s each on 16 vCPUs (AMD EPYC, AMD EPYC 9755, Intel Xeon 6975P-C).", "r²SCAN+rVV10 relaxation in our DFT code, 6 runs (107 atoms): 103 to 712 s each on 16 vCPUs (AMD EPYC 9755, Intel Xeon 6975P-C).", "HSE06 single point in our DFT code (108 atoms): 14 s on one H200.", "HSE06 relaxation in our DFT code, 4 runs (107 atoms): 16 to 25 s each on one H100.", "HSE06 search for a lower electronic state in our DFT code, 4 runs (107 atoms): 50 to 75 s each on one H100.", "r²SCAN+rVV10 search for a lower electronic state in our DFT code, 4 runs (107 atoms): 499 to 767 s each on 16 vCPUs (AMD EPYC 9755, Intel Xeon 6975P-C).", "screened hybrid single point in our DFT code (108 atoms): 24 s on one H100.", "screened hybrid single point with a search for a lower electronic state in our DFT code, 4 runs (107 atoms): 55 to 131 s each on one H100.", "rev-vdW-DF2 single point in our DFT code (108 atoms): 27 s on 16 vCPUs (AMD EPYC).", "rev-vdW-DF2 relaxation with a search for a lower electronic state in our DFT code, 4 runs (107 atoms): 73 to 370 s each on 16 vCPUs (AMD EPYC 9755, Intel Xeon 6975P-C).", "r²SCAN+rVV10 spin–orbit single point in our DFT code (108 atoms): 14 s on one H100.", "r²SCAN+rVV10 spin–orbit single point with a search for a lower electronic state in our DFT code, 4 runs (107 atoms): 22 to 47 s each on one H100."]}